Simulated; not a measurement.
{"formula": "RbRuCl6", "space_group": "Cccm", "property": "magnetic ground state among collinear orders", "method": {"name": "r²SCAN+rVV10", "program": "dft", "known_error": "On insulators without a U in our tests, it told rightly whether a magnet has a net moment or is an antiferromagnet in 124 of 135, missed measured ordered moments by 0.4 μB on average, and gave an order to 9 of 22 that really have none. Its competing phases and elements may have used any of our builds. Put on one zero, their energies agreed within 0.13 meV per atom in nine of ten, but about one magnetic run in fifty ended in another state."}, "notes": ["The moments are spins alone, and a site's is that within a sphere whose radius is about 0.4 of its atom's shortest bond. That holds only a third to three quarters of a 4d or 5d ion's spin.", "A label such as Cl3 counts that element's sites, in the structure's order.", "Without a U, the gap in r²SCAN+rVV10 of a compound with moments on an open d shell can be several times too narrow."], "caution": "Some of these results are doubtful; see the notes after them.", "structure": {"cell": {"a": 8.18, "b": 10.545, "c": 10.455}, "sites": [["Rb", "4a", 0, 0, 0.25], ["Ru", "4e", 0.25, 0.25, 0], ["Cl", "8k", 0.25, 0.25, 0.221], ["Cl", "8l", 0.0294, 0.7781, 0], ["Cl", "8l", 0.2139, 0.4665, 0]], "relaxed_in": "r²SCAN+rVV10", "starting_structure": "a calculated one from the Alexandria database"}, "values": {"magnetic_order": "antiferromagnetic", "kind_of_order_is_decided_in_this_method": true, "net_moment_μB_per_formula_unit": 0.0, "site_moments_μB": {"Ru": [1.79, -1.79], "Cl3": [0.1, -0.1], "Cl2": [0.09, -0.09], "Cl1": [0.08, -0.08]}, "list_of_orders": [{"order": "the ground state's order (spins opposed in all of the Ru–Ru pairs at 6.66 Å and all at 6.68 Å)", "energy_meV_per_magnetic_atom": -24}, {"order": "spins opposed in half of the Ru–Ru pairs at 6.66 Å and all at 6.68 Å", "energy_meV_per_magnetic_atom": -19.3}, {"order": "spins opposed in half of the Ru–Ru pairs at 6.66 Å and half at 6.68 Å", "energy_meV_per_magnetic_atom": -16.1}, {"order": "spins opposed in all of the Ru–Ru pairs at 6.66 Å and none at 6.68 Å", "energy_meV_per_magnetic_atom": -13.8}, {"order": "parallel spins", "energy_meV_per_magnetic_atom": 0}]}, "ground_state": {"method": "r²SCAN+rVV10", "program": "dft", "energy_above_hull_meV_per_atom": 25}, "notes_on_the_results": {"notes": ["By their coarse meshes of k-points, the list's energies can be several meV off.", "The crystal's relaxation began in space group C2/c with 16 atoms in the primitive cell, and ended within 0.03 Å of the higher symmetry of space group Cccm.", "The crystal lies 25 meV per atom above another structure of this formula, one from our own calculations in space group C2/c.", "Spins are opposed in all of the Ru–Ru pairs at 6.64 Å and in all at 6.67 Å. The spins form alternating (100) layers, 4.1 Å apart. With its spins parallel, the net moment is 3.00 μB per formula unit, which counts the spin outside the spheres too.", "This is the lowest state found from 13 collinear starts. The list's distances and energies, per Ru, are from rougher runs with fewer k-points, on the structure relaxed from parallel spins. With the two compared states relaxed and with the full k-points, this state lies 25 meV per Ru below parallel spins. The list leaves out further states, from −13.6 up.", "The ground state leaves out spin–orbit coupling, which is strong on Ru, and can change or remove the moments, and with them the order and any gap."]}}